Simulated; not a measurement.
{"formula": "Sr2V0.25Rh0.75O4", "space_group": "I4/mmm", "property": "random alloy", "of": {"alloy": "Sr2V1-xRhxO4", "x": 0.75}, "method": {"name": "r²SCAN+U (U = 1 eV on V) on a special quasirandom cell of 112 atoms, at 0 K and without the entropy of mixing", "program": "The DFT code, and icet 4.0 for the arrangement", "known_error": "We have no test on such alloys, and in our tests on eight alloys of two metals, the mixing energy missed the measured or fitted one by 17 meV per atom on average, and by 48 in Cu–Au."}, "notes": ["In our tests two codes' mixing energies differed by up to 1.3 meV per atom, which here would be 0.05 eV in the interaction parameter.", "r²SCAN+U can choose the wrong magnetic order for an end member, or give one to a crystal that really has none.", "Spin–orbit coupling is left out, though it is strong on Rh, and can change or remove the moments, and with them the order and any gap.", "The cell holds only 4 V atoms, so it is a rough stand-in for a random alloy.", "The distances are means over each shared site's 6 nearest atoms.", "The formation energy is relative to fcc Sr (ferromagnetic in r²SCAN, unlike the real metal; the moments lower it by about 8 meV per atom), fcc Rh, V's fitted energy and O₂'s fitted energy.", "Our list of phases has no other structure of this formula, so none was compared."], "caution": "Some of these results are doubtful; see the notes after them.", "structure": {"cell": {"a": 3.844, "c": 12.809}, "sites": [["Sr", "4e", 0, 0, 0.3528], [{"V": 0.25, "Rh": 0.75}, "2a", 0, 0, 0], ["O", "4c", 0, 0.5, 0], ["O", "4e", 0, 0, 0.159]], "relaxed_in": "r²SCAN+U", "starting_structure": "one between the relaxed Sr2VO4 and Sr2RhO4, both begun in the structure of Sr2VO4, which is a measured one from the Crystallography Open Database"}, "values": {"mixing_energy_meV_per_atom": -27.8, "interaction_parameter_eV_per_shared_site": -1.038, "formation_energy_eV_per_atom": -2.498, "net_spin_moment_μB_per_atom": null, "mean_sizes_of_spin_moments_in_atomic_spheres_μB": {"Rh": 0.35}, "density_g_per_cm3": 5.77, "volume_Å3_per_atom": 13.52, "volume_above_vegards_law_percent": -0.4, "mean_nearest_neighbour_distances_Å": {"V–O": 1.89, "Rh–O": 2.0}}, "ground_state": {"method": "r²SCAN+U", "program": "dft", "energy_above_hull_meV_per_atom": 18}, "notes_on_the_results": {"notes": ["The cell has no gap in r²SCAN+U, so HSE06 wasn't run.", "By a learned potential, Sr2RhO4 would distort in this structure and gain 24 meV per atom. Its energy and volume leave that out, while the alloy's cell was free to distort, so the mixing energy may be too low, and the departure from Vegard's law may be the distortion's.", "Among measured and predicted phases the hull is of Sr4RhO6 (R-3c), Sr6Rh5O15 (R32), Sr3V2O8 (R-3m) and Rh, and lies 46 meV per atom below the end members in this structure, from which the mixing energy is taken.", "The mixing energy takes the end members on the cell's own k-points, and would be −27.7 meV per atom with them on their usual meshes. In our tests on small cells of metals, the k-points left errors of up to 4 meV per atom in the mixing energy.", "The cell's spins were started in the antiferromagnetic order that was found for Sr2VO4, with its ions' orbitals filled as in the end members. Another cell, which was started in Sr2RhO4's order, gave a mixing energy of −28.7 meV per atom, at x = 0.733. No other start was tried, so a lower state may exist, and a real alloy's spins may be disordered. The mixing energy is taken from each end member's own lowest state, which for Sr2RhO4 is ferromagnetic.", "Of its spins, 3 of the 9 on Rh ended reversed.", "The cell's net moment of 0.07 μB per atom doesn't count as a value, since it depends on how this one arrangement shares the atoms between the two directions of spin.", "The cell comes out as a metal with its U, which suits insulators: a U favours moments, and an order of charges or orbitals that would open a gap can be missed.", "A U can give moments to a compound with one d electron that really has none, as it does the metal SrVO₃, and VO₂, whose ions really pair. An end member here has similarly small moments, so the alloy's values may share that doubt.", "The structure is the supercell's average, in Sr2VO4's symmetry, and the atoms lie up to 0.43 Å from its sites. A learned potential took the relaxation's first steps, and DFT finished it."]}, "run_times": {"this_property": ["r²SCAN+U single point, 18 runs: from 4 s (14 atoms, 36 k-points, spin-polarised, light settings) to 1.7 min (7 atoms, 100 k-points, spin-polarised) on 4 vCPUs, summing to 6.1 min.", "r²SCAN+U single point, 7 runs (14 atoms, spin-polarised): from 8 s (144 k-points, light settings) to 1.7 min (600 k-points) on 16 vCPUs (AMD EPYC), summing to 5.4 min.", "r²SCAN+U single point, 2 runs (spin-polarised): 26 min (112 atoms, 75 k-points) and 65 min (105 atoms, 80 k-points) on 32 vCPUs.", "r²SCAN+U search for the lowest filling of the orbitals, 5 runs (spin-polarised, light settings): from 6 s to 3.7 min (both of those: 14 atoms, 3×3×3 k-mesh) on 4 vCPUs (AMD EPYC), summing to 6.1 min.", "r²SCAN+U relaxation (7 atoms, 243 k-points, spin-polarised, 7 steps): 40 s on 4 vCPUs (AMD EPYC).", "r²SCAN+U relaxation, 5 runs (14 atoms, spin-polarised): from 20 s (120 k-points, 3 steps) to 18 min (120 k-points, 17 steps) on 16 vCPUs (AMD EPYC), summing to 21 min.", "r²SCAN+U relaxation, 3 runs (spin-polarised, 7 steps): from 80 min (105 atoms, 36 k-points) to 4.1 h (112 atoms, 48 k-points) on 32 vCPUs, summing to 6.8 h.", "r²SCAN+U relaxation, with its SCF unconverged (14 atoms, 120 k-points, spin-polarised, 5 steps): 1.9 min on 16 vCPUs (AMD EPYC).", "r²SCAN+U relaxation, with its SCF unconverged (112 atoms, 48 k-points, spin-polarised): 78 min on 32 vCPUs (Intel Xeon).", "r²SCAN+U single point with band energies, 3 runs (14 atoms, 200 k-points, spin-polarised): from 14 s (bands at 128 k-points) to 18 s (bands at 37 k-points) on 16 vCPUs (AMD EPYC), summing to 47 s.", "r²SCAN+U single point with band energies, 2 runs (112 atoms, 75 k-points, spin-polarised): 2.2 h (bands at 29 k-points) and 2.2 h (bands at 107 k-points) on 32 vCPUs (Intel Xeon).", "The learned potential PET-MAD, first guess at the structure, which DFT may not use (7 atoms): 7 s on 4 vCPUs (Intel Xeon).", "r²SCAN single point, 12 runs: from 3 s (7 atoms, 288 k-points, light settings) to 2.5 min (7 atoms, 1,200 k-points, spin-polarised) on 4 vCPUs (AMD EPYC), summing to 4.5 min.", "r²SCAN single point, 6 runs (spin-polarised): from 6 s (14 atoms, 144 k-points, light settings) to 72 s (7 atoms, 1,200 k-points) on 16 vCPUs (AMD EPYC), summing to 3.0 min.", "r²SCAN relaxation, 2 runs (7 atoms, spin-polarised, 5 steps): 20 s (400 k-points) and 26 s (972 k-points) on 16 vCPUs (AMD EPYC).", "r²SCAN single point with band energies (7 atoms, 972 k-points, bands at 210 k-points, spin-polarised): 10 s on 16 vCPUs (AMD EPYC).", "The learned potential PET-OMat, relaxations of the shaken end members, with the choice of their supercell, 2 runs: 48 s (105 atoms) and 56 s (112 atoms) on 4 vCPUs (Intel Xeon).", "icet and the learned potential PET-OMat, search for a special quasirandom structure, and its relaxation to start DFT from, 2 runs: 49 s (105 atoms) and 81 s (112 atoms) on 4 vCPUs (Intel Xeon).", "r²SCAN+U relaxation, unconverged, 9 runs (spin-polarised, 6 steps): from 71 min (105 atoms, 36 k-points) to 5.4 h (112 atoms, 48 k-points) on 32 vCPUs, summing to 24 h.", "r²SCAN+U relaxation, out of memory (112 atoms, 48 k-points, spin-polarised): 32 s on 32 vCPUs (AMD EPYC).", "Together these used 1217 vCPU-hours.", "Its runs, timed or not, include those on its pure end members."]}}